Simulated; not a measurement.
{"formula": "SrCu(SeO3)2", "space_group": "C2/c", "property": "altermagnetism and spin splitting", "method": {"name": "r²SCAN", "program": "dft", "known_error": "Its classing of a given order agreed with a second analysis for all 137 antiferromagnets in our tests, so it is as sure as the calculated order and structure."}, "notes": ["In the calculated order, spins are opposed in half of the Cu–Cu pairs at 4.76 Å and in all at 5.14 Å. The real crystal's pattern can be another.", "The remaining notes are on the crystal's structure and ground state.", "r²SCAN can choose the wrong magnetic order, or give one to a crystal that really has none."], "caution": "The crystal's structure or ground state is in some doubt; see the notes after the results.", "values": {"is_altermagnet": false, "largest_spin_moment_within_a_sphere_μB": 0.66, "best_other_order_less_best_altermagnet_meV_per_magnetic_atom": -6.3}, "structure": {"cell": {"a": 8.009, "b": 5.135, "c": 14.913, "beta": 90.35}, "sites": [["Sr", "4e", 0, 0.0544, 0.25], ["Cu", "4a", 0, 0, 0], ["Se", "8f", 0.1461, 0.4969, 0.4071], ["O", "8f", 0.0249, 0.293, 0.0823], ["O", "8f", 0.0495, 0.2058, 0.8957], ["O", "8f", 0.1973, 0.4382, 0.3007]], "relaxed_in": "r²SCAN", "starting_structure": "a measured one from the Crystallography Open Database"}, "ground_state": {"method": "r²SCAN", "program": "dft", "energy_above_hull_meV_per_atom": 0, "magnetic_order": "antiferromagnetic"}, "notes_on_the_results": {"notes": ["It isn't an altermagnet, since a translation takes one spin's atoms to the other's, which makes the two spins' bands the same at every k-point. Of the orders that were searched, the best altermagnet lies 6.3 meV per Cu higher. That compares the best order of each sort on the structure and k-points of the search's rougher runs, and so leaves out what each gains by relaxing.", "The remaining notes are on the crystal's structure and ground state.", "Without a U, the gap in r²SCAN of a compound with moments on an open d shell can be several times too narrow."]}}